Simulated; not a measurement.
{"formula": "K4Ce3InSe8", "space_group": "R-3m", "property": "orbital make-up of the electronic states", "method": {"name": "r²SCAN+rVV10, with Löwdin's projections of the states", "program": "our DFT code", "known_error": "In our tests on 61 crystals, our DFT code and VASP agreed within 0.05 eV on a centre and 1 point on a share nine times in ten, but another choice of orbitals often changes a share by 10 to 60% of itself, and typically moves a centre by 0.1 eV, or by 0.3 for an early metal's d and 0.7 for a metal's p."}, "notes": ["Our DFT code projects the states on free atoms' orbitals, made orthogonal by Löwdin's method, and our own script averages over energy, so counts and shares are approximate.", "A shell's centre is the mean energy of the middle 80% of its filled states, over all its element's atoms, and its marks are the means around their 10% and 90% points. Its count includes its share of the bonds, so a formally empty shell has one too.", "Densities of states are of both spins, and are converged to about 5%, except beside narrow peaks and in dips. Those at the Fermi level are averaged over about 0.1 eV, so beside a steep edge they take in its tail.", "The empty d shell of K isn't projected on, though those of Ca, Sr and Ba are. So the other atoms' figures take in part of that weight, and can read up to about a fifth higher than they would beside one of those three.", "The rest of the states lies in shells that aren't named, such as most elements' outer s, or in no orbital, as between the atoms. Most metals' empty p shells aren't projected on, so their neighbours' counts and shares take in part of that weight.", "The d shell of Ce is wide enough to take in part of the neighbours' states, so its weight in the filled states and at the Fermi level can be too high.", "These states are calculated without spin–orbit coupling, which would split Ce 4f, In 5p and Se 4p.", "The remaining notes are on the crystal's structure and ground state.", "r²SCAN leaves the 4f electron of trivalent Ce at the Fermi level, which can make an insulator a metal. A partly filled 4f shell has several states in r²SCAN, and a calculation can end in one that is up to 0.1 eV per atom above the lowest.", "r²SCAN+rVV10 can give a metal moments that are too large, or that the real one lacks, and can choose the wrong order."], "caution": "The crystal's structure or ground state is in some doubt; see the notes after the results.", "values": {"filled_shells": {"K 3p": {"electrons_per_atom": 6.0, "centre_eV": -14.32, "lower_mark_eV": -14.7, "upper_mark_eV": -14.0}, "Ce 5d": {"electrons_per_atom": 1.7, "centre_eV": null, "lower_mark_eV": null, "upper_mark_eV": -2.2}, "Ce 4f": {"electrons_per_atom": 1.2, "centre_eV": -0.29, "lower_mark_eV": -2.0, "upper_mark_eV": 0.0}, "In 5s": {"electrons_per_atom": 1.0, "centre_eV": -6.07, "lower_mark_eV": -10.5, "upper_mark_eV": -4.3}, "In 5p": {"electrons_per_atom": 1.5, "centre_eV": null, "lower_mark_eV": null, "upper_mark_eV": -3.1}, "Se 4p": {"electrons_per_atom": 4.8, "centre_eV": -2.59, "lower_mark_eV": -3.8, "upper_mark_eV": -1.8}}, "states_at_the_fermi_level_per_eV_per_atom": null, "mean_states_per_eV_per_atom_in_ranges_from_the_fermi_level": {"−1.5 to 0 eV": 0.13, "−0.3 to 0 eV": 0.62, "0 to 0.3 eV": 0.091, "0 to 1.5 eV": 0.47}, "shares_at_the_fermi_level_percent": {"Ce 4f": 94, "In 5s": 2, "Ce 5d": 2, "Se 4p": 1, "the rest": 1}, "states_at_the_fermi_level_per_eV_per_atom_of_its_element": null}, "structure": {"cell": {"a": 8.58, "c": 22.7}, "sites": [["K", "3a", 0, 0, 0], ["K", "9e", 0.5, 0, 0], ["Ce", "9d", 0.5, 0, 0.5], ["In", "3b", 0, 0, 0.5], ["Se", "6c", 0, 0, 0.2384], ["Se", "18h", 0.1726, 0.8274, 0.0967]], "relaxed_in": "r²SCAN+rVV10", "starting_structure": "a calculated one from the Alexandria database"}, "ground_state": {"method": "r²SCAN+rVV10", "program": "our DFT code", "energy_above_hull_meV_per_atom": 44, "magnetic_order": "ferromagnetic", "kind_of_order_is_decided_in_this_method": false}, "notes_on_the_results": {"notes": ["Part of Ce 5d lies far down, among the s bands, which pull its lower mark down to −11.8 eV, and can pull its centre too, which comes out at −3.76 eV, so neither is given as a value.", "Part of In 5p lies far down, among the s bands, which pull its lower mark down to −12.7 eV, and can pull its centre too, which comes out at −5.75 eV, so neither is given as a value.", "Energies are from the Fermi level, and states are counted down to −12 eV, or −17 for K 3p, Ce 5d, In 5s, In 5p and Se 4p. A shell may have gaps between its marks, so its centre is a mean and needn't be a level. Weight in a distant band can pull a mark far out, and the centre too.", "No value is given for the states at the Fermi level, since the states vary too steeply with energy there for an average to describe them.", "Within 1.5 eV of the Fermi level the density of states, per eV and atom and averaged over about 0.1 eV, is highest (1.74) at +1.05 eV. It stays above half of that from +0.93 to +1.28 eV. Unaveraged, it is under 0.002, as in a gap or a very light band, from about −1.44 to −0.34 eV.", "The remaining notes are on the crystal's structure and ground state.", "The magnetic order is undecided, since the lowest states are too close to rank with confidence."]}, "run_times": {"this_property": ["Our DFT code, r²SCAN+rVV10 single point with density of states (16 atoms, 5×5×5 k-mesh, 10×10×10 k-mesh for the density of states, spin-polarised): 9.6 min on 16 vCPUs (Intel Xeon)."]}}